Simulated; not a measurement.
{"formula": "MgPd2PtO6", "space_group": "Cmmm", "property": "point defect", "of": {"defect": "Co on Mg's site"}, "method": {"name": "r²SCAN supercell at one k-point, searched from several starting structures in PBEsol, relaxed in VASP, given its energies by single points in our DFT code, corrected for its size, and set against HSE06's band edges", "program": "VASP 6.6.1 for the supercells' structures, with our DFT code for their energies, our DFT code for the band edges and the permittivity, and pydefect 0.10.1 for the correction", "known_error": "Twenty-nine levels of Ti to Cu, nearly all in tetrahedral semiconductors, were 0.2 eV from measured ones on average, but both in gaps of over 3.5 eV were 0.8 too high; formation energies were 0.5 eV off for Schottky and Frenkel pairs, nearly all in halides, and a like calculation of neutral oxygen vacancies was 0.8 eV off; those tests had no host whose gap r²SCAN closes. All those tests but the oxygen vacancies' had VASP's energies for the supercells, and not our DFT code's. The cells weren't relaxed again in our DFT code, which would usually change the energies only slightly."}, "notes": ["Charges from +3 to −1 were calculated, in a supercell of 80 atoms whose images lie 9.5 Å apart. There, at one mean-value k-point, away from Γ, VASP relaxed 25 defect structures with PBEsol, and then, with r²SCAN, the best at each charge that the defect held. A relaxation stops, often at its first step in the second functional, once it is predicted to gain under 4 meV more in the first or 8 meV in the second, and that gain is counted. One that runs out of steps may have up to 50 meV left. The size correction (after Kumagai and Oba) uses a static permittivity of 18 to 28 by axis, from our DFT code's perturbation theory with r²SCAN. That functional gives this crystal a direct gap of only 0.07 eV, so the permittivity is a rough one, from a coarse k-mesh that avoids the points of high symmetry.", "Where Co has a partly filled d or f shell, its levels are less sure, since r²SCAN misplaces such a shell.", "Only the nearest neighbours are listed, so longer bonds may be left out."], "caution": "Some of these results are doubtful; see the notes after them.", "values": {"host_band_gap_eV": 0.49, "stable_charges": [0], "transition_levels": [], "formation_energy_with_fermi_level_at_valence_band_top_eV": {"0": 0.92}, "formation_energy_with_fermi_level_in_mid_gap_eV": 0.92, "growth_for_these_energies": {"chemical_potentials_from_elements_at_0_K_eV": {"Co": -2.67, "Mg": -5.49}, "in_equilibrium_with": ["the phases into which the crystal would decompose, in its place", "solid MgPd₃O₆ (structure by analogy)", "solid PdO from the Materials Project", "solid MgCo₂O₄ from the Materials Project", "solid Mg₆PdO₈ (structure by analogy)"]}, "unpaired_electrons": {"0": 3}}, "structure": {"cell": {"a": 7.094, "b": 9.887, "c": 3.153}, "sites": [["Mg", "2a", 0, 0, 0], ["Pd", "4f", 0.25, 0.25, 0.5], ["Pt", "2b", 0.5, 0, 0], ["O", "4j", 0, 0.149, 0.5], ["O", "8p", 0.2101, 0.3737, 0]], "relaxed_in": "r²SCAN", "starting_structure": "a calculated one from the Open Quantum Materials Database"}, "ground_state": {"method": "r²SCAN", "program": "our DFT code", "energy_above_hull_meV_per_atom": 39, "magnetic_order": "none"}, "notes_on_the_results": {"notes": ["Aligned by the mean electrostatic potential, HSE06's valence-band top lies 0.32 eV below r²SCAN's, and its conduction-band bottom 0.16 eV above r²SCAN's, whose gap is 0.01 eV with the supercell's settings. Since its bands meet or nearly do, r²SCAN's edges needn't be the same states as HSE06's, so whatever rests on them is rough. Spin–orbit coupling is left out, and may narrow that gap by up to a few tenths of an eV. Unless it is said below, a deep level stays put while those edges move, so its depth changes by that edge's shift.", "The formation energies and levels are from single points in our DFT code with r²SCAN, at the same k-point, on the structures that VASP relaxed: the perfect cell's and the defect's at charges of +1 and 0. The elements' energies are our DFT code's too, as the chemical potentials are. The structures, the spins and the orbitals that decide which states count are VASP's. So are r²SCAN's own gap and band edges above. Any other structure's energy is VASP's, plus the two codes' difference at the nearest of those charges.", "The defect is neutral at every Fermi level, with no level in the gap. No positive state was found to be stable in the gap (though the crossing (+1/0) lies only 0.34 eV inside the valence band).", "At a charge of 0, with three unpaired electrons and 88% of the atoms' spin on one Co, it has 8 O at 2.06 to 2.45 Å, where Mg had 8 O at 2.16 to 2.41 Å.", "By these energies the crystal can't form from O₂ at 1000 K and 1 bar (−1.10 eV for O), so, of the growths that its competing phases allow, the one that needs the least of that gas is taken, whether or not it is the best. These energies put the crystal 39 meV per atom above its competing phases of other formulas, so it is taken as level with them, which narrows the chemical potentials' range or fixes them.", "These numbers aren't settled, and are only for information. With the Fermi level at the valence-band top, the formation energy came out at 1.26 eV at a charge of +1.", "The remaining notes are on the crystal's structure and ground state.", "In r²SCAN, a gap as narrow as this crystal's is often half the real one, or less.", "Spin–orbit coupling takes the ground state's density of states at the Fermi level from 0.00 to 0.06 per eV per atom."]}, "run_times": {"this_property": ["Our DFT code, r²SCAN single point, 5 runs: from 8 s (10 atoms, 105 k-points) to 68 s (80 atoms, 1 k-point, spin-polarised, charged cell) on 4 vCPUs, summing to 2.9 min.", "Our DFT code, HSE06 single point with band energies, 2 runs (10 atoms, 150 k-points, bands at 4 k-points): 76 to 77 s each on 16 vCPUs (AMD EPYC).", "Our DFT code, HSE06 single point (10 atoms, 150 k-points): 38 s on 16 vCPUs (AMD EPYC).", "Our DFT code, r²SCAN single point with band energies (10 atoms, 189 k-points, bands at 4 k-points): 9 s on 4 vCPUs (AMD EPYC).", "Our DFT code, r²SCAN DFPT permittivity and Born charges with their ground state (10 atoms, 105 k-points): 1.7 min on 16 vCPUs (AMD EPYC).", "Our DFT code, r²SCAN DFPT Γ-point phonons with their ground state (10 atoms, 105 k-points): 9.4 min on 16 vCPUs (AMD EPYC).", "pydefect, finite-size charge corrections, 24 runs: 2 to 3 s each on 4 vCPUs, summing to 51 s.", "Its runs, timed or not, include those on the perfect crystal, and any on an element, but not those behind its hull of competing phases."]}}